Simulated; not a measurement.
{"series": "XPS lines: B in place of the X (X is the site's own atom), at the dangling bond that H106 leaves in a stack of SiO₂ on Si(001) (model 3), and in stacks of the same bonding, by the channel's share of Ge", "what_changes": "the channel's share of Ge. The atom with the hole differs too, as each member says", "about": "These values are gathered from the members' own records, and the series may have further members that aren't given here. A pair of members is compared in the methods that have both. The methods disagree on it if two put it in opposite orders, each by more than any stated margin, and it's otherwise too close to tell if one is within that margin. Signs are counted likewise. A percentage is null where the mean size is within the margin. Agreement between methods doesn't show that they're right.", "quantities": [{"quantity": "the added atom's B 1s binding energy from the valence edge of the first layer, in eV, with the defect in charge −1", "methods_and_checks": [{"for": ["0%: a dangling bond on Si, backed by three Si (a centre of the Pb family), with B in place of the Si (built at H106 and Si100), 1.1 Å into the Si from interface 1: B209, added, with bonds to three Si"], "about": "XPS binding energies by ΔSCF in VASP 6.6.1, with plane waves to 420 eV and PAW potentials, in the screened hybrid HSE06, the meta-GGA r²SCAN and the GGA PBEsol, each self-consistent. A binding energy is the total energy with one core electron taken from one atom, less the ground state's, with the atoms held. The valence electrons relax about the hole. The hole is spherical and has no spin, and the other core electrons are frozen, so there are no multiplets, spin–orbit splittings, satellites or widths. The structures were relaxed beforehand in our DFT code's HSE06. The runs have the one k-point (¼, ¼, ¼). The electron leaves the cell, and the hole's periodic images are removed by this study's own solution of Komsa and Pasquarello's model, with the layers' calculated optical permittivities. That leaves a lone hole at its nearest interface, with the thick layer on each side going on for ever, and with any layer of under 8.5 Å between them as it is. No layer has free carriers. The defect has the lowest form that a search found near its site, from starts that were built by rule or proposed by learned potentials. It's named as it was built, and its bonds show what it became. Only a few of the added and near atoms have a hole. Most near ones were picked for a bond to an added atom or for the largest change of their potential in our DFT code, so they aren't typical. Each charge has the spin that a search for lower electronic states found in our DFT code, and keeps it with the hole. Of the charges that stayed at the defect, those given are up to three that HSE06 has lowest as the Fermi level crosses the gap of Si, with the one at its top, and the neutral one of a bare O vacancy. None under −4 was tried, and those over +4 only for some impurities and added protons. The defect's own images are removed by that model too, with static permittivities, and its cell is lined up with the clean stack at the far atoms. Each binding energy is calculated as a difference from the same line in a gas, and put on an absolute scale by the measured B 1s at 202.85 eV in BF₃ (as given in Beach, Lawrence Berkeley Laboratory report LBL-19459, 1985). A shift uses no measured value. The valence edge of Si is its bulk's, at the layer's middle in the clean stack, in each functional's own bands, and a crystal's includes spin–orbit coupling. Its distance from this cell's last filled level is our DFT code's, with r²SCAN's for PBEsol. A measurement from the Fermi level is higher by that level's height over the edge. Against measurements, this study's HSE06 values (r²SCAN's at metals) were off on average by 0.32 eV (28.4%) in 55 shifts of atoms at interfaces or defects (with the right sign in 50 of the 51 of 0.3 eV or more), 0.33 eV (12.1%) in 16 shifts between layers (with the right sign in 16 of the 16 of 0.3 eV or more) and 0.42 eV (42% of a typical shift of 1 eV) in 38 lines counted from another element's or from a metal's Fermi level. Our marks are 25% with nine right signs in ten for each of the first two groups, and 0.5 eV for the third. By those, the first misses. Without GeO₂'s values, whose miss led us to change Ge's PAW file, the first group was 0.29 eV (26.6%) off, and the first misses. 49 more measured values have no calculated one. A measured peak's assignment to a bonding is itself often inferred, and some were measured on another shell, as Ga's and Ge's 3d. As a test of the frozen core, HSE06's shifts between gas molecules were set against all-electron ΔSCF in PySCF: B 1s was, in one shift, 0.33 eV (7%) too large. Each value is one atom's, in one small model, and atoms of one bonding differ by a few tenths of an eV in a glass. The core is frozen but for the hole."}, {"for": ["50%: a dangling bond on Si, backed by two Si and one Ge (a centre of the Pb family), with B in place of the Si (built at H106 and Si100), 1.1 Å into the Si₀.₅Ge₀.₅ from interface 1: B209, added, with bonds to two Si and one Ge"], "about": "XPS binding energies by ΔSCF in VASP 6.6.1, with plane waves to 420 eV and PAW potentials, in the screened hybrid HSE06, the meta-GGA r²SCAN and the GGA PBEsol, each self-consistent. A binding energy is the total energy with one core electron taken from one atom, less the ground state's, with the atoms held. The valence electrons relax about the hole. The hole is spherical and has no spin, and the other core electrons are frozen, so there are no multiplets, spin–orbit splittings, satellites or widths. The structures were relaxed beforehand in our DFT code's HSE06. The runs have the one k-point (¼, ¼, ¼). The electron leaves the cell, and the hole's periodic images are removed by this study's own solution of Komsa and Pasquarello's model, with the layers' calculated optical permittivities. That leaves a lone hole at its nearest interface, with the thick layer on each side going on for ever, and with any layer of under 8.5 Å between them as it is. No layer has free carriers. The defect has the lowest form that a search found near its site, from starts that were built by rule or proposed by learned potentials. It's named as it was built, and its bonds show what it became. Only a few of the added and near atoms have a hole. Most near ones were picked for a bond to an added atom or for the largest change of their potential in our DFT code, so they aren't typical. Each charge has the spin that a search for lower electronic states found in our DFT code, and keeps it with the hole. Of the charges that stayed at the defect, those given are up to three that HSE06 has lowest as the Fermi level crosses the gap of Si₀.₅Ge₀.₅, with the one at its top, and the neutral one of a bare O vacancy. None under −4 was tried, and those over +4 only for some impurities and added protons. The defect's own images are removed by that model too, with static permittivities, and its cell is lined up with the clean stack at the far atoms. Each binding energy is calculated as a difference from the same line in a gas, and put on an absolute scale by the measured B 1s at 202.85 eV in BF₃ (as given in Beach, Lawrence Berkeley Laboratory report LBL-19459, 1985). A shift uses no measured value. The valence edge of Si₀.₅Ge₀.₅ is its bulk's, at the layer's middle in the clean stack, in each functional's own bands, and a crystal's includes spin–orbit coupling. Its distance from this cell's last filled level is our DFT code's, with r²SCAN's for PBEsol. A measurement from the Fermi level is higher by that level's height over the edge. Against measurements, this study's HSE06 values (r²SCAN's at metals) were off on average by 0.32 eV (28.4%) in 55 shifts of atoms at interfaces or defects (with the right sign in 50 of the 51 of 0.3 eV or more), 0.33 eV (12.1%) in 16 shifts between layers (with the right sign in 16 of the 16 of 0.3 eV or more) and 0.42 eV (42% of a typical shift of 1 eV) in 38 lines counted from another element's or from a metal's Fermi level. Our marks are 25% with nine right signs in ten for each of the first two groups, and 0.5 eV for the third. By those, the first misses. Without GeO₂'s values, whose miss led us to change Ge's PAW file, the first group was 0.29 eV (26.6%) off, and the first misses. 49 more measured values have no calculated one. A measured peak's assignment to a bonding is itself often inferred, and some were measured on another shell, as Ga's and Ge's 3d. As a test of the frozen core, HSE06's shifts between gas molecules were set against all-electron ΔSCF in PySCF: B 1s was, in one shift, 0.33 eV (7%) too large. Each value is one atom's, in one small model, and atoms of one bonding differ by a few tenths of an eV in a glass. The core is frozen but for the hole."}], "members": [{"member": "0%: a dangling bond on Si, backed by three Si (a centre of the Pb family), with B in place of the Si (built at H106 and Si100), 1.1 Å into the Si from interface 1: B209, added, with bonds to three Si", "HSE06": 186.31, "r²SCAN": 186.55}, {"member": "50%: a dangling bond on Si, backed by two Si and one Ge (a centre of the Pb family), with B in place of the Si (built at H106 and Si100), 1.1 Å into the Si₀.₅Ge₀.₅ from interface 1: B209, added, with bonds to two Si and one Ge", "HSE06": 186.92, "r²SCAN": 187.14, "PBEsol": 187.93}], "agreement": {"margin": 0.1, "all methods": {"on_each_member's_sign": {"agree": 2, "disagree": 0}, "on_each_pair's_order": {"agree": 1, "disagree": 0}}, "r²SCAN against HSE06": {"on_each_member's_sign": {"agree": 2, "disagree": 0}, "on_each_pair's_order": {"agree": 1, "disagree": 0}, "mean_difference": 0.23, "mean_absolute_difference_as_percent_of_the_mean_size": 0.1, "mean_absolute_difference_in_changes_between_members_as_percent_of_their_mean_size": 3.3}}}, {"quantity": "the change that the defect makes in an atom's O 1s binding energy, in eV, with the defect in charge −1", "methods_and_checks": [{"for": ["0%: a dangling bond on Si, backed by three Si (a centre of the Pb family), with B in place of the Si (built at H106 and Si100), 1.1 Å into the Si from interface 1: O174, 3.0 Å from the defect's centre, with bonds to two Si"], "about": "XPS binding energies by ΔSCF in VASP 6.6.1, with plane waves to 420 eV and PAW potentials, in the screened hybrid HSE06, the meta-GGA r²SCAN and the GGA PBEsol, each self-consistent. A binding energy is the total energy with one core electron taken from one atom, less the ground state's, with the atoms held. The valence electrons relax about the hole. The hole is spherical and has no spin, and the other core electrons are frozen, so there are no multiplets, spin–orbit splittings, satellites or widths. The structures were relaxed beforehand in our DFT code's HSE06. The runs have the one k-point (¼, ¼, ¼). The electron leaves the cell, and the hole's periodic images are removed by this study's own solution of Komsa and Pasquarello's model, with the layers' calculated optical permittivities. That leaves a lone hole at its nearest interface, with the thick layer on each side going on for ever, and with any layer of under 8.5 Å between them as it is. No layer has free carriers. The defect has the lowest form that a search found near its site, from starts that were built by rule or proposed by learned potentials. It's named as it was built, and its bonds show what it became. Only a few of the added and near atoms have a hole. Most near ones were picked for a bond to an added atom or for the largest change of their potential in our DFT code, so they aren't typical. Each charge has the spin that a search for lower electronic states found in our DFT code, and keeps it with the hole. Of the charges that stayed at the defect, those given are up to three that HSE06 has lowest as the Fermi level crosses the gap of Si, with the one at its top, and the neutral one of a bare O vacancy. None under −4 was tried, and those over +4 only for some impurities and added protons. The defect's own images are removed by that model too, with static permittivities, and its cell is lined up with the clean stack at the far atoms. Each binding energy is calculated as a difference from the same line in a gas, and put on an absolute scale by the measured O 1s at 539.9 eV in H₂O (as given in Huang, J. Chem. Theory Comput., 20, 7990, 2024). A shift uses no measured value. The valence edge of Si is its bulk's, at the layer's middle in the clean stack, in each functional's own bands, and a crystal's includes spin–orbit coupling. Its distance from this cell's last filled level is our DFT code's, with r²SCAN's for PBEsol. A measurement from the Fermi level is higher by that level's height over the edge. Against measurements, this study's HSE06 values (r²SCAN's at metals) were off on average by 0.32 eV (28.4%) in 55 shifts of atoms at interfaces or defects (with the right sign in 50 of the 51 of 0.3 eV or more), 0.33 eV (12.1%) in 16 shifts between layers (with the right sign in 16 of the 16 of 0.3 eV or more) and 0.42 eV (42% of a typical shift of 1 eV) in 38 lines counted from another element's or from a metal's Fermi level. Our marks are 25% with nine right signs in ten for each of the first two groups, and 0.5 eV for the third. By those, the first misses. Without GeO₂'s values, whose miss led us to change Ge's PAW file, the first group was 0.29 eV (26.6%) off, and the first misses. 49 more measured values have no calculated one. A measured peak's assignment to a bonding is itself often inferred, and some were measured on another shell, as Ga's and Ge's 3d. Of the shifts in the first two groups, O's 12 were 0.50 eV (32.1%) off. As a test of the frozen core, HSE06's shifts between gas molecules were set against all-electron ΔSCF in PySCF: O 1s was, on average over 15 shifts, 0.02 eV (1%) off. Each value is one atom's, in one small model, and atoms of one bonding differ by a few tenths of an eV in a glass. The core is frozen but for the hole."}, {"for": ["50%: a dangling bond on Si, backed by two Si and one Ge (a centre of the Pb family), with B in place of the Si (built at H106 and Si100), 1.1 Å into the Si₀.₅Ge₀.₅ from interface 1: O174, 3.0 Å from the defect's centre, with bonds to two Si"], "about": "XPS binding energies by ΔSCF in VASP 6.6.1, with plane waves to 420 eV and PAW potentials, in the screened hybrid HSE06, the meta-GGA r²SCAN and the GGA PBEsol, each self-consistent. A binding energy is the total energy with one core electron taken from one atom, less the ground state's, with the atoms held. The valence electrons relax about the hole. The hole is spherical and has no spin, and the other core electrons are frozen, so there are no multiplets, spin–orbit splittings, satellites or widths. The structures were relaxed beforehand in our DFT code's HSE06. The runs have the one k-point (¼, ¼, ¼). The electron leaves the cell, and the hole's periodic images are removed by this study's own solution of Komsa and Pasquarello's model, with the layers' calculated optical permittivities. That leaves a lone hole at its nearest interface, with the thick layer on each side going on for ever, and with any layer of under 8.5 Å between them as it is. No layer has free carriers. The defect has the lowest form that a search found near its site, from starts that were built by rule or proposed by learned potentials. It's named as it was built, and its bonds show what it became. Only a few of the added and near atoms have a hole. Most near ones were picked for a bond to an added atom or for the largest change of their potential in our DFT code, so they aren't typical. Each charge has the spin that a search for lower electronic states found in our DFT code, and keeps it with the hole. Of the charges that stayed at the defect, those given are up to three that HSE06 has lowest as the Fermi level crosses the gap of Si₀.₅Ge₀.₅, with the one at its top, and the neutral one of a bare O vacancy. None under −4 was tried, and those over +4 only for some impurities and added protons. The defect's own images are removed by that model too, with static permittivities, and its cell is lined up with the clean stack at the far atoms. Each binding energy is calculated as a difference from the same line in a gas, and put on an absolute scale by the measured O 1s at 539.9 eV in H₂O (as given in Huang, J. Chem. Theory Comput., 20, 7990, 2024). A shift uses no measured value. The valence edge of Si₀.₅Ge₀.₅ is its bulk's, at the layer's middle in the clean stack, in each functional's own bands, and a crystal's includes spin–orbit coupling. Its distance from this cell's last filled level is our DFT code's, with r²SCAN's for PBEsol. A measurement from the Fermi level is higher by that level's height over the edge. Against measurements, this study's HSE06 values (r²SCAN's at metals) were off on average by 0.32 eV (28.4%) in 55 shifts of atoms at interfaces or defects (with the right sign in 50 of the 51 of 0.3 eV or more), 0.33 eV (12.1%) in 16 shifts between layers (with the right sign in 16 of the 16 of 0.3 eV or more) and 0.42 eV (42% of a typical shift of 1 eV) in 38 lines counted from another element's or from a metal's Fermi level. Our marks are 25% with nine right signs in ten for each of the first two groups, and 0.5 eV for the third. By those, the first misses. Without GeO₂'s values, whose miss led us to change Ge's PAW file, the first group was 0.29 eV (26.6%) off, and the first misses. 49 more measured values have no calculated one. A measured peak's assignment to a bonding is itself often inferred, and some were measured on another shell, as Ga's and Ge's 3d. Of the shifts in the first two groups, O's 12 were 0.50 eV (32.1%) off. As a test of the frozen core, HSE06's shifts between gas molecules were set against all-electron ΔSCF in PySCF: O 1s was, on average over 15 shifts, 0.02 eV (1%) off. Each value is one atom's, in one small model, and atoms of one bonding differ by a few tenths of an eV in a glass. The core is frozen but for the hole."}], "members": [{"member": "0%: a dangling bond on Si, backed by three Si (a centre of the Pb family), with B in place of the Si (built at H106 and Si100), 1.1 Å into the Si from interface 1: O174, 3.0 Å from the defect's centre, with bonds to two Si", "HSE06": -0.62, "r²SCAN": -0.61}, {"member": "50%: a dangling bond on Si, backed by two Si and one Ge (a centre of the Pb family), with B in place of the Si (built at H106 and Si100), 1.1 Å into the Si₀.₅Ge₀.₅ from interface 1: O174, 3.0 Å from the defect's centre, with bonds to two Si", "HSE06": -0.58, "r²SCAN": -0.56, "PBEsol": -0.47}], "agreement": {"margin": 0.1, "all methods": {"on_each_member's_sign": {"agree": 2, "disagree": 0}, "on_each_pair's_order": {"agree": 0, "disagree": 0, "too_close_to_tell": 1}}, "r²SCAN against HSE06": {"on_each_member's_sign": {"agree": 2, "disagree": 0}, "on_each_pair's_order": {"agree": 0, "disagree": 0, "too_close_to_tell": 1}, "mean_difference": 0.015, "mean_absolute_difference_as_percent_of_the_mean_size": 2.5, "mean_absolute_difference_in_changes_between_members_as_percent_of_their_mean_size": null}}}, {"quantity": "the change that the defect makes in an atom's Si 2p binding energy, in eV, with the defect in charge −1", "methods_and_checks": [{"for": ["0%: a dangling bond on Si, backed by three Si (a centre of the Pb family), with B in place of the Si (built at H106 and Si100), 1.1 Å into the Si from interface 1: Si105, bonded to the added B, with bonds to two O, one B and one Si"], "about": "XPS binding energies by ΔSCF in VASP 6.6.1, with plane waves to 420 eV and PAW potentials, in the screened hybrid HSE06, the meta-GGA r²SCAN and the GGA PBEsol, each self-consistent. A binding energy is the total energy with one core electron taken from one atom, less the ground state's, with the atoms held. The valence electrons relax about the hole. The hole is spherical and has no spin, and the other core electrons are frozen, so there are no multiplets, spin–orbit splittings, satellites or widths. The structures were relaxed beforehand in our DFT code's HSE06. The runs have the one k-point (¼, ¼, ¼). The electron leaves the cell, and the hole's periodic images are removed by this study's own solution of Komsa and Pasquarello's model, with the layers' calculated optical permittivities. That leaves a lone hole at its nearest interface, with the thick layer on each side going on for ever, and with any layer of under 8.5 Å between them as it is. No layer has free carriers. The defect has the lowest form that a search found near its site, from starts that were built by rule or proposed by learned potentials. It's named as it was built, and its bonds show what it became. Only a few of the added and near atoms have a hole. Most near ones were picked for a bond to an added atom or for the largest change of their potential in our DFT code, so they aren't typical. Each charge has the spin that a search for lower electronic states found in our DFT code, and keeps it with the hole. Of the charges that stayed at the defect, those given are up to three that HSE06 has lowest as the Fermi level crosses the gap of Si, with the one at its top, and the neutral one of a bare O vacancy. None under −4 was tried, and those over +4 only for some impurities and added protons. The defect's own images are removed by that model too, with static permittivities, and its cell is lined up with the clean stack at the far atoms. Each binding energy is calculated as a difference from the same line in a gas, and put on an absolute scale by the measured Si 2p at 107.3 eV in SiH₄ (as given in Ozaki, arXiv:1607.05544, 2016). A shift uses no measured value. The valence edge of Si is its bulk's, at the layer's middle in the clean stack, in each functional's own bands, and a crystal's includes spin–orbit coupling. Its distance from this cell's last filled level is our DFT code's, with r²SCAN's for PBEsol. A measurement from the Fermi level is higher by that level's height over the edge. Against measurements, this study's HSE06 values (r²SCAN's at metals) were off on average by 0.32 eV (28.4%) in 55 shifts of atoms at interfaces or defects (with the right sign in 50 of the 51 of 0.3 eV or more), 0.33 eV (12.1%) in 16 shifts between layers (with the right sign in 16 of the 16 of 0.3 eV or more) and 0.42 eV (42% of a typical shift of 1 eV) in 38 lines counted from another element's or from a metal's Fermi level. Our marks are 25% with nine right signs in ten for each of the first two groups, and 0.5 eV for the third. By those, the first misses. Without GeO₂'s values, whose miss led us to change Ge's PAW file, the first group was 0.29 eV (26.6%) off, and the first misses. 49 more measured values have no calculated one. A measured peak's assignment to a bonding is itself often inferred, and some were measured on another shell, as Ga's and Ge's 3d. Of the shifts in the first two groups, Si's 36 were 0.20 eV (10.8%) off. As a test of the frozen core, HSE06's shifts between gas molecules were set against all-electron ΔSCF in PySCF: Si 2p was, on average over 5 shifts, 0.26 eV (12%) too large. Each value is one atom's, in one small model, and atoms of one bonding differ by a few tenths of an eV in a glass. The core is frozen but for the hole."}, {"for": ["50%: a dangling bond on Si, backed by two Si and one Ge (a centre of the Pb family), with B in place of the Si (built at H106 and Si100), 1.1 Å into the Si₀.₅Ge₀.₅ from interface 1: Si105, bonded to the added B, with bonds to two O, one B and one Ge"], "about": "XPS binding energies by ΔSCF in VASP 6.6.1, with plane waves to 420 eV and PAW potentials, in the screened hybrid HSE06, the meta-GGA r²SCAN and the GGA PBEsol, each self-consistent. A binding energy is the total energy with one core electron taken from one atom, less the ground state's, with the atoms held. The valence electrons relax about the hole. The hole is spherical and has no spin, and the other core electrons are frozen, so there are no multiplets, spin–orbit splittings, satellites or widths. The structures were relaxed beforehand in our DFT code's HSE06. The runs have the one k-point (¼, ¼, ¼). The electron leaves the cell, and the hole's periodic images are removed by this study's own solution of Komsa and Pasquarello's model, with the layers' calculated optical permittivities. That leaves a lone hole at its nearest interface, with the thick layer on each side going on for ever, and with any layer of under 8.5 Å between them as it is. No layer has free carriers. The defect has the lowest form that a search found near its site, from starts that were built by rule or proposed by learned potentials. It's named as it was built, and its bonds show what it became. Only a few of the added and near atoms have a hole. Most near ones were picked for a bond to an added atom or for the largest change of their potential in our DFT code, so they aren't typical. Each charge has the spin that a search for lower electronic states found in our DFT code, and keeps it with the hole. Of the charges that stayed at the defect, those given are up to three that HSE06 has lowest as the Fermi level crosses the gap of Si₀.₅Ge₀.₅, with the one at its top, and the neutral one of a bare O vacancy. None under −4 was tried, and those over +4 only for some impurities and added protons. The defect's own images are removed by that model too, with static permittivities, and its cell is lined up with the clean stack at the far atoms. Each binding energy is calculated as a difference from the same line in a gas, and put on an absolute scale by the measured Si 2p at 107.3 eV in SiH₄ (as given in Ozaki, arXiv:1607.05544, 2016). A shift uses no measured value. The valence edge of Si₀.₅Ge₀.₅ is its bulk's, at the layer's middle in the clean stack, in each functional's own bands, and a crystal's includes spin–orbit coupling. Its distance from this cell's last filled level is our DFT code's, with r²SCAN's for PBEsol. A measurement from the Fermi level is higher by that level's height over the edge. Against measurements, this study's HSE06 values (r²SCAN's at metals) were off on average by 0.32 eV (28.4%) in 55 shifts of atoms at interfaces or defects (with the right sign in 50 of the 51 of 0.3 eV or more), 0.33 eV (12.1%) in 16 shifts between layers (with the right sign in 16 of the 16 of 0.3 eV or more) and 0.42 eV (42% of a typical shift of 1 eV) in 38 lines counted from another element's or from a metal's Fermi level. Our marks are 25% with nine right signs in ten for each of the first two groups, and 0.5 eV for the third. By those, the first misses. Without GeO₂'s values, whose miss led us to change Ge's PAW file, the first group was 0.29 eV (26.6%) off, and the first misses. 49 more measured values have no calculated one. A measured peak's assignment to a bonding is itself often inferred, and some were measured on another shell, as Ga's and Ge's 3d. Of the shifts in the first two groups, Si's 36 were 0.20 eV (10.8%) off. As a test of the frozen core, HSE06's shifts between gas molecules were set against all-electron ΔSCF in PySCF: Si 2p was, on average over 5 shifts, 0.26 eV (12%) too large. Each value is one atom's, in one small model, and atoms of one bonding differ by a few tenths of an eV in a glass. The core is frozen but for the hole."}], "members": [{"member": "0%: a dangling bond on Si, backed by three Si (a centre of the Pb family), with B in place of the Si (built at H106 and Si100), 1.1 Å into the Si from interface 1: Si105, bonded to the added B, with bonds to two O, one B and one Si", "HSE06": -0.79, "r²SCAN": -0.78}, {"member": "50%: a dangling bond on Si, backed by two Si and one Ge (a centre of the Pb family), with B in place of the Si (built at H106 and Si100), 1.1 Å into the Si₀.₅Ge₀.₅ from interface 1: Si105, bonded to the added B, with bonds to two O, one B and one Ge", "HSE06": -0.73, "r²SCAN": -0.7, "PBEsol": -0.6}], "agreement": {"margin": 0.1, "all methods": {"on_each_member's_sign": {"agree": 2, "disagree": 0}, "on_each_pair's_order": {"agree": 0, "disagree": 0, "too_close_to_tell": 1}}, "r²SCAN against HSE06": {"on_each_member's_sign": {"agree": 2, "disagree": 0}, "on_each_pair's_order": {"agree": 0, "disagree": 0, "too_close_to_tell": 1}, "mean_difference": 0.02, "mean_absolute_difference_as_percent_of_the_mean_size": 2.6, "mean_absolute_difference_in_changes_between_members_as_percent_of_their_mean_size": null}}}, {"quantity": "the change that the defect makes in an atom's O 1s binding energy, in eV, with the defect in charge 0", "methods_and_checks": [{"for": ["0%: a dangling bond on Si, backed by three Si (a centre of the Pb family), with B in place of the Si (built at H106 and Si100), 1.2 Å into the Si from interface 1: O174, 3.0 Å from the defect's centre, with bonds to two Si"], "about": "XPS binding energies by ΔSCF in VASP 6.6.1, with plane waves to 420 eV and PAW potentials, in the screened hybrid HSE06, the meta-GGA r²SCAN and the GGA PBEsol, each self-consistent. A binding energy is the total energy with one core electron taken from one atom, less the ground state's, with the atoms held. The valence electrons relax about the hole. The hole is spherical and has no spin, and the other core electrons are frozen, so there are no multiplets, spin–orbit splittings, satellites or widths. The structures were relaxed beforehand in our DFT code's HSE06. The runs have the one k-point (¼, ¼, ¼). The electron leaves the cell, and the hole's periodic images are removed by this study's own solution of Komsa and Pasquarello's model, with the layers' calculated optical permittivities. That leaves a lone hole at its nearest interface, with the thick layer on each side going on for ever, and with any layer of under 8.5 Å between them as it is. No layer has free carriers. The defect has the lowest form that a search found near its site, from starts that were built by rule or proposed by learned potentials. It's named as it was built, and its bonds show what it became. Only a few of the added and near atoms have a hole. Most near ones were picked for a bond to an added atom or for the largest change of their potential in our DFT code, so they aren't typical. Each charge has the spin that a search for lower electronic states found in our DFT code, and keeps it with the hole. Of the charges that stayed at the defect, those given are up to three that HSE06 has lowest as the Fermi level crosses the gap of Si, with the one at its top, and the neutral one of a bare O vacancy. None under −4 was tried, and those over +4 only for some impurities and added protons. The defect's own images are removed by that model too, with static permittivities, and its cell is lined up with the clean stack at the far atoms. Each binding energy is calculated as a difference from the same line in a gas, and put on an absolute scale by the measured O 1s at 539.9 eV in H₂O (as given in Huang, J. Chem. Theory Comput., 20, 7990, 2024). A shift uses no measured value. The valence edge of Si is its bulk's, at the layer's middle in the clean stack, in each functional's own bands, and a crystal's includes spin–orbit coupling. Its distance from this cell's last filled level is our DFT code's, with r²SCAN's for PBEsol. A measurement from the Fermi level is higher by that level's height over the edge. Against measurements, this study's HSE06 values (r²SCAN's at metals) were off on average by 0.32 eV (28.4%) in 55 shifts of atoms at interfaces or defects (with the right sign in 50 of the 51 of 0.3 eV or more), 0.33 eV (12.1%) in 16 shifts between layers (with the right sign in 16 of the 16 of 0.3 eV or more) and 0.42 eV (42% of a typical shift of 1 eV) in 38 lines counted from another element's or from a metal's Fermi level. Our marks are 25% with nine right signs in ten for each of the first two groups, and 0.5 eV for the third. By those, the first misses. Without GeO₂'s values, whose miss led us to change Ge's PAW file, the first group was 0.29 eV (26.6%) off, and the first misses. 49 more measured values have no calculated one. A measured peak's assignment to a bonding is itself often inferred, and some were measured on another shell, as Ga's and Ge's 3d. Of the shifts in the first two groups, O's 12 were 0.50 eV (32.1%) off. As a test of the frozen core, HSE06's shifts between gas molecules were set against all-electron ΔSCF in PySCF: O 1s was, on average over 15 shifts, 0.02 eV (1%) off. Each value is one atom's, in one small model, and atoms of one bonding differ by a few tenths of an eV in a glass. The core is frozen but for the hole."}, {"for": ["50%: a dangling bond on Si, backed by two Si and one Ge (a centre of the Pb family), with B in place of the Si (built at H106 and Si100), 1.2 Å into the Si₀.₅Ge₀.₅ from interface 1: O174, 3.0 Å from the defect's centre, with bonds to two Si"], "about": "XPS binding energies by ΔSCF in VASP 6.6.1, with plane waves to 420 eV and PAW potentials, in the screened hybrid HSE06, the meta-GGA r²SCAN and the GGA PBEsol, each self-consistent. A binding energy is the total energy with one core electron taken from one atom, less the ground state's, with the atoms held. The valence electrons relax about the hole. The hole is spherical and has no spin, and the other core electrons are frozen, so there are no multiplets, spin–orbit splittings, satellites or widths. The structures were relaxed beforehand in our DFT code's HSE06. The runs have the one k-point (¼, ¼, ¼). The electron leaves the cell, and the hole's periodic images are removed by this study's own solution of Komsa and Pasquarello's model, with the layers' calculated optical permittivities. That leaves a lone hole at its nearest interface, with the thick layer on each side going on for ever, and with any layer of under 8.5 Å between them as it is. No layer has free carriers. The defect has the lowest form that a search found near its site, from starts that were built by rule or proposed by learned potentials. It's named as it was built, and its bonds show what it became. Only a few of the added and near atoms have a hole. Most near ones were picked for a bond to an added atom or for the largest change of their potential in our DFT code, so they aren't typical. Each charge has the spin that a search for lower electronic states found in our DFT code, and keeps it with the hole. Of the charges that stayed at the defect, those given are up to three that HSE06 has lowest as the Fermi level crosses the gap of Si₀.₅Ge₀.₅, with the one at its top, and the neutral one of a bare O vacancy. None under −4 was tried, and those over +4 only for some impurities and added protons. The defect's own images are removed by that model too, with static permittivities, and its cell is lined up with the clean stack at the far atoms. Each binding energy is calculated as a difference from the same line in a gas, and put on an absolute scale by the measured O 1s at 539.9 eV in H₂O (as given in Huang, J. Chem. Theory Comput., 20, 7990, 2024). A shift uses no measured value. The valence edge of Si₀.₅Ge₀.₅ is its bulk's, at the layer's middle in the clean stack, in each functional's own bands, and a crystal's includes spin–orbit coupling. Its distance from this cell's last filled level is our DFT code's, with r²SCAN's for PBEsol. A measurement from the Fermi level is higher by that level's height over the edge. Against measurements, this study's HSE06 values (r²SCAN's at metals) were off on average by 0.32 eV (28.4%) in 55 shifts of atoms at interfaces or defects (with the right sign in 50 of the 51 of 0.3 eV or more), 0.33 eV (12.1%) in 16 shifts between layers (with the right sign in 16 of the 16 of 0.3 eV or more) and 0.42 eV (42% of a typical shift of 1 eV) in 38 lines counted from another element's or from a metal's Fermi level. Our marks are 25% with nine right signs in ten for each of the first two groups, and 0.5 eV for the third. By those, the first misses. Without GeO₂'s values, whose miss led us to change Ge's PAW file, the first group was 0.29 eV (26.6%) off, and the first misses. 49 more measured values have no calculated one. A measured peak's assignment to a bonding is itself often inferred, and some were measured on another shell, as Ga's and Ge's 3d. Of the shifts in the first two groups, O's 12 were 0.50 eV (32.1%) off. As a test of the frozen core, HSE06's shifts between gas molecules were set against all-electron ΔSCF in PySCF: O 1s was, on average over 15 shifts, 0.02 eV (1%) off. Each value is one atom's, in one small model, and atoms of one bonding differ by a few tenths of an eV in a glass. The core is frozen but for the hole."}], "members": [{"member": "0%: a dangling bond on Si, backed by three Si (a centre of the Pb family), with B in place of the Si (built at H106 and Si100), 1.2 Å into the Si from interface 1: O174, 3.0 Å from the defect's centre, with bonds to two Si", "HSE06": 0.03, "r²SCAN": 0.0, "PBEsol": -0.04}, {"member": "50%: a dangling bond on Si, backed by two Si and one Ge (a centre of the Pb family), with B in place of the Si (built at H106 and Si100), 1.2 Å into the Si₀.₅Ge₀.₅ from interface 1: O174, 3.0 Å from the defect's centre, with bonds to two Si", "HSE06": 0.02, "r²SCAN": -0.04, "PBEsol": -0.07}], "agreement": {"margin": 0.1, "all methods": {"on_each_member's_sign": {"agree": 0, "disagree": 0, "too_close_to_tell": 2}, "on_each_pair's_order": {"agree": 0, "disagree": 0, "too_close_to_tell": 1}}, "r²SCAN against HSE06": {"on_each_member's_sign": {"agree": 0, "disagree": 0, "too_close_to_tell": 2}, "on_each_pair's_order": {"agree": 0, "disagree": 0, "too_close_to_tell": 1}, "mean_difference": -0.045, "mean_absolute_difference_as_percent_of_the_mean_size": null, "mean_absolute_difference_in_changes_between_members_as_percent_of_their_mean_size": null}, "PBEsol against HSE06": {"on_each_member's_sign": {"agree": 0, "disagree": 0, "too_close_to_tell": 2}, "on_each_pair's_order": {"agree": 0, "disagree": 0, "too_close_to_tell": 1}, "mean_difference": -0.08, "mean_absolute_difference_as_percent_of_the_mean_size": null, "mean_absolute_difference_in_changes_between_members_as_percent_of_their_mean_size": null}}}, {"quantity": "the change that the defect makes in an atom's Si 2p binding energy, in eV, with the defect in charge 0", "methods_and_checks": [{"for": ["0%: a dangling bond on Si, backed by three Si (a centre of the Pb family), with B in place of the Si (built at H106 and Si100), 1.2 Å into the Si from interface 1: Si105, bonded to the added B, with bonds to two O, one B and one Si"], "about": "XPS binding energies by ΔSCF in VASP 6.6.1, with plane waves to 420 eV and PAW potentials, in the screened hybrid HSE06, the meta-GGA r²SCAN and the GGA PBEsol, each self-consistent. A binding energy is the total energy with one core electron taken from one atom, less the ground state's, with the atoms held. The valence electrons relax about the hole. The hole is spherical and has no spin, and the other core electrons are frozen, so there are no multiplets, spin–orbit splittings, satellites or widths. The structures were relaxed beforehand in our DFT code's HSE06. The runs have the one k-point (¼, ¼, ¼). The electron leaves the cell, and the hole's periodic images are removed by this study's own solution of Komsa and Pasquarello's model, with the layers' calculated optical permittivities. That leaves a lone hole at its nearest interface, with the thick layer on each side going on for ever, and with any layer of under 8.5 Å between them as it is. No layer has free carriers. The defect has the lowest form that a search found near its site, from starts that were built by rule or proposed by learned potentials. It's named as it was built, and its bonds show what it became. Only a few of the added and near atoms have a hole. Most near ones were picked for a bond to an added atom or for the largest change of their potential in our DFT code, so they aren't typical. Each charge has the spin that a search for lower electronic states found in our DFT code, and keeps it with the hole. Of the charges that stayed at the defect, those given are up to three that HSE06 has lowest as the Fermi level crosses the gap of Si, with the one at its top, and the neutral one of a bare O vacancy. None under −4 was tried, and those over +4 only for some impurities and added protons. The defect's own images are removed by that model too, with static permittivities, and its cell is lined up with the clean stack at the far atoms. Each binding energy is calculated as a difference from the same line in a gas, and put on an absolute scale by the measured Si 2p at 107.3 eV in SiH₄ (as given in Ozaki, arXiv:1607.05544, 2016). A shift uses no measured value. The valence edge of Si is its bulk's, at the layer's middle in the clean stack, in each functional's own bands, and a crystal's includes spin–orbit coupling. Its distance from this cell's last filled level is our DFT code's, with r²SCAN's for PBEsol. A measurement from the Fermi level is higher by that level's height over the edge. Against measurements, this study's HSE06 values (r²SCAN's at metals) were off on average by 0.32 eV (28.4%) in 55 shifts of atoms at interfaces or defects (with the right sign in 50 of the 51 of 0.3 eV or more), 0.33 eV (12.1%) in 16 shifts between layers (with the right sign in 16 of the 16 of 0.3 eV or more) and 0.42 eV (42% of a typical shift of 1 eV) in 38 lines counted from another element's or from a metal's Fermi level. Our marks are 25% with nine right signs in ten for each of the first two groups, and 0.5 eV for the third. By those, the first misses. Without GeO₂'s values, whose miss led us to change Ge's PAW file, the first group was 0.29 eV (26.6%) off, and the first misses. 49 more measured values have no calculated one. A measured peak's assignment to a bonding is itself often inferred, and some were measured on another shell, as Ga's and Ge's 3d. Of the shifts in the first two groups, Si's 36 were 0.20 eV (10.8%) off. As a test of the frozen core, HSE06's shifts between gas molecules were set against all-electron ΔSCF in PySCF: Si 2p was, on average over 5 shifts, 0.26 eV (12%) too large. Each value is one atom's, in one small model, and atoms of one bonding differ by a few tenths of an eV in a glass. The core is frozen but for the hole."}, {"for": ["50%: a dangling bond on Si, backed by two Si and one Ge (a centre of the Pb family), with B in place of the Si (built at H106 and Si100), 1.2 Å into the Si₀.₅Ge₀.₅ from interface 1: Si105, bonded to the added B, with bonds to two O, one B and one Ge"], "about": "XPS binding energies by ΔSCF in VASP 6.6.1, with plane waves to 420 eV and PAW potentials, in the screened hybrid HSE06, the meta-GGA r²SCAN and the GGA PBEsol, each self-consistent. A binding energy is the total energy with one core electron taken from one atom, less the ground state's, with the atoms held. The valence electrons relax about the hole. The hole is spherical and has no spin, and the other core electrons are frozen, so there are no multiplets, spin–orbit splittings, satellites or widths. The structures were relaxed beforehand in our DFT code's HSE06. The runs have the one k-point (¼, ¼, ¼). The electron leaves the cell, and the hole's periodic images are removed by this study's own solution of Komsa and Pasquarello's model, with the layers' calculated optical permittivities. That leaves a lone hole at its nearest interface, with the thick layer on each side going on for ever, and with any layer of under 8.5 Å between them as it is. No layer has free carriers. The defect has the lowest form that a search found near its site, from starts that were built by rule or proposed by learned potentials. It's named as it was built, and its bonds show what it became. Only a few of the added and near atoms have a hole. Most near ones were picked for a bond to an added atom or for the largest change of their potential in our DFT code, so they aren't typical. Each charge has the spin that a search for lower electronic states found in our DFT code, and keeps it with the hole. Of the charges that stayed at the defect, those given are up to three that HSE06 has lowest as the Fermi level crosses the gap of Si₀.₅Ge₀.₅, with the one at its top, and the neutral one of a bare O vacancy. None under −4 was tried, and those over +4 only for some impurities and added protons. The defect's own images are removed by that model too, with static permittivities, and its cell is lined up with the clean stack at the far atoms. Each binding energy is calculated as a difference from the same line in a gas, and put on an absolute scale by the measured Si 2p at 107.3 eV in SiH₄ (as given in Ozaki, arXiv:1607.05544, 2016). A shift uses no measured value. The valence edge of Si₀.₅Ge₀.₅ is its bulk's, at the layer's middle in the clean stack, in each functional's own bands, and a crystal's includes spin–orbit coupling. Its distance from this cell's last filled level is our DFT code's, with r²SCAN's for PBEsol. A measurement from the Fermi level is higher by that level's height over the edge. Against measurements, this study's HSE06 values (r²SCAN's at metals) were off on average by 0.32 eV (28.4%) in 55 shifts of atoms at interfaces or defects (with the right sign in 50 of the 51 of 0.3 eV or more), 0.33 eV (12.1%) in 16 shifts between layers (with the right sign in 16 of the 16 of 0.3 eV or more) and 0.42 eV (42% of a typical shift of 1 eV) in 38 lines counted from another element's or from a metal's Fermi level. Our marks are 25% with nine right signs in ten for each of the first two groups, and 0.5 eV for the third. By those, the first misses. Without GeO₂'s values, whose miss led us to change Ge's PAW file, the first group was 0.29 eV (26.6%) off, and the first misses. 49 more measured values have no calculated one. A measured peak's assignment to a bonding is itself often inferred, and some were measured on another shell, as Ga's and Ge's 3d. Of the shifts in the first two groups, Si's 36 were 0.20 eV (10.8%) off. As a test of the frozen core, HSE06's shifts between gas molecules were set against all-electron ΔSCF in PySCF: Si 2p was, on average over 5 shifts, 0.26 eV (12%) too large. Each value is one atom's, in one small model, and atoms of one bonding differ by a few tenths of an eV in a glass. The core is frozen but for the hole."}], "members": [{"member": "0%: a dangling bond on Si, backed by three Si (a centre of the Pb family), with B in place of the Si (built at H106 and Si100), 1.2 Å into the Si from interface 1: Si105, bonded to the added B, with bonds to two O, one B and one Si", "HSE06": -0.01, "r²SCAN": -0.07, "PBEsol": -0.12}, {"member": "50%: a dangling bond on Si, backed by two Si and one Ge (a centre of the Pb family), with B in place of the Si (built at H106 and Si100), 1.2 Å into the Si₀.₅Ge₀.₅ from interface 1: Si105, bonded to the added B, with bonds to two O, one B and one Ge", "HSE06": -0.05, "r²SCAN": -0.13, "PBEsol": -0.18}], "agreement": {"margin": 0.1, "all methods": {"on_each_member's_sign": {"agree": 0, "disagree": 0, "too_close_to_tell": 2}, "on_each_pair's_order": {"agree": 0, "disagree": 0, "too_close_to_tell": 1}}, "r²SCAN against HSE06": {"on_each_member's_sign": {"agree": 0, "disagree": 0, "too_close_to_tell": 2}, "on_each_pair's_order": {"agree": 0, "disagree": 0, "too_close_to_tell": 1}, "mean_difference": -0.07, "mean_absolute_difference_as_percent_of_the_mean_size": null, "mean_absolute_difference_in_changes_between_members_as_percent_of_their_mean_size": null}, "PBEsol against HSE06": {"on_each_member's_sign": {"agree": 0, "disagree": 0, "too_close_to_tell": 2}, "on_each_pair's_order": {"agree": 0, "disagree": 0, "too_close_to_tell": 1}, "mean_difference": -0.12, "mean_absolute_difference_as_percent_of_the_mean_size": null, "mean_absolute_difference_in_changes_between_members_as_percent_of_their_mean_size": null}}}]}